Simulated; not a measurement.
{"formula": "TlAsSe2", "space_group": "P2_1/c", "property": "relaxed structure and ground state", "method": {"name": "rev-vdW-DF2", "program": "VASP 6.6.1", "in_general": "The crystal is relaxed with density functional theory in VASP, a plane-wave PAW code, using rev-vdW-DF2, a nonlocal van der Waals functional, with spin. DFT starts from a learned potential's guess (PET-MAD or PET-OMat) where that lies near the starting structure, and from the starting structure too where the guess goes far. A few collinear magnetic orders are tried wherever a moment survives, and the relaxation keeps the starting symmetry unless such an order lowers it. All this is at 0 K, for perfectly ordered crystals, without zero-point energy, spin–orbit coupling or a Hubbard U. VASP gives the energies, forces and stresses, and our own optimiser moves the atoms and the cell, with the stress corrected for the finite cutoff.", "caveats": ["Spin–orbit coupling, which is left out, may narrow or close this gap. In our tests on 202 insulators with thallium, pooled over methods from PBE and r²SCAN to hybrids and G₀W₀, it took 0.15 eV off the gap in the median, and up to 1.0."]}, "values": {"volume_Å3_per_atom": 27.68, "density_g_per_cm3": 6.56, "formation_energy_eV_per_atom": -0.231, "band_gap_eV": 0.86, "least_direct_gap_eV": 0.91, "magnetic_order": "none"}, "structure": {"cell": {"a": 6.277, "b": 23.803, "c": 12.487, "beta": 108.31}, "sites": [["Tl", "4e", 0.0456, 0.1786, 0.2702], ["Tl", "4e", 0.1319, 0.5669, 0.6102], ["Tl", "4e", 0.1496, 0.0757, 0.6166], ["Tl", "4e", 0.3211, 0.1752, 0.9948], ["As", "4e", 0.2253, 0.704, 0.0054], ["As", "4e", 0.3852, 0.6898, 0.748], ["As", "4e", 0.4126, 0.5532, 0.3629], ["As", "4e", 0.4177, 0.0555, 0.3918], ["Se", "4e", 0.0118, 0.6876, 0.7691], ["Se", "4e", 0.1634, 0.6967, 0.4909], ["Se", "4e", 0.2095, 0.0625, 0.1588], ["Se", "4e", 0.225, 0.5635, 0.1505], ["Se", "4e", 0.3537, 0.0459, 0.8744], ["Se", "4e", 0.3491, 0.5447, 0.887], ["Se", "4e", 0.417, 0.1909, 0.5387], ["Se", "4e", 0.4515, 0.7107, 0.2267]], "relaxed_in": "rev-vdW-DF2", "starting_structure": "a measured one from the Crystallography Open Database", "before_relaxation": {"space_group": "P2_1/c", "cell": {"a": 6.243, "b": 23.633, "c": 12.356, "beta": 106.66}, "sites": [["Tl", "4e", 0.0498, 0.1782, 0.2779], ["Tl", "4e", 0.1452, 0.5642, 0.6038], ["Tl", "4e", 0.152, 0.0743, 0.6166], ["Tl", "4e", 0.3366, 0.1716, 0.9951], ["As", "4e", 0.2152, 0.7027, 0.0051], ["As", "4e", 0.3765, 0.6894, 0.7474], ["As", "4e", 0.4101, 0.554, 0.3598], ["As", "4e", 0.4202, 0.0562, 0.3914], ["Se", "4e", 0.0105, 0.6903, 0.7627], ["Se", "4e", 0.1473, 0.6957, 0.4812], ["Se", "4e", 0.2256, 0.065, 0.1639], ["Se", "4e", 0.2292, 0.5674, 0.1479], ["Se", "4e", 0.3398, 0.0442, 0.8714], ["Se", "4e", 0.345, 0.5416, 0.885], ["Se", "4e", 0.4364, 0.1938, 0.5487], ["Se", "4e", 0.4432, 0.7148, 0.2196]]}}, "measured": ["Measured at an unlisted temperature: a = 6.243 Å, b = 23.633 Å, c = 12.356 Å and β = 106.66° (Wacker and Kutoglu, Zeitschrift für Kristallographie - New Crystal Structures, 2003; COD 8100311). The relaxed volume is 1.4% larger. In the measured cell, the relaxed fractional coordinates put every atom within 0.17 Å of its measured place. One As atom's 3 nearest Se in the measured crystal lie at a mean of 2.38 Å, and in the relaxed one the same atoms lie at a mean of 2.48 Å. Either the calculation or the measurement may be at fault, since published coordinates are often much less sure than the cell."], "notes_on_the_results": {"notes": ["Relaxed TlAsSe₂: space group P2_1/c, 64 atoms in the primitive cell, 27.68 Å³ per atom, 6.56 g/cm³", "Neighbours: Tl1 and Tl3 have 7 Se at 3.14 to 3.52 Å. Tl2 and Tl4 have 7 Se at 3.14 to 3.70 Å, 1 As at 3.51 to 3.54 Å and 1 Tl at 3.76 Å [2 more As at 3.98 to 4.05 Å]. As1 and As4 have 4 Se at 2.39 to 2.86 Å. As2 and As3 have 3 Se at 2.40 to 2.56 Å and 1 Tl at 3.51 to 3.54 Å. Se1 and Se3 have 2 As (1 at 2.44 to 2.48 and 1 at 2.79 to 2.86 Å) (87 to 88° apart) and 4 Tl at 3.15 to 3.70 Å. Se2 and Se5 have 1 As at 2.39 to 2.40 Å and 4 Tl at 3.14 to 3.46 Å. Se4, Se6, Se7 and Se8 have 2 As at 2.42 to 2.70 Å (92 to 97° apart) and 3 Tl at 3.20 to 3.52 Å.", "DFT ends in this structure both from the starting structure and from a learned potential's guess.", "Formation energy: −0.231 eV per atom, from hcp Tl (space group P6_3/mmc), grey As (space group R-3m) and trigonal Se (space group P3_121).", "Magnetism: no moments survive from a start with parallel spins.", "Band gap (rev-vdW-DF2): 0.86 eV, indirect, from a point near k = (0.44, 0.08, −0.31) to the zone-boundary point k = (0.5, 0, 0). At their nearest, the two edges' k-points lie 0.19 Å⁻¹ apart. The least direct gap is 0.91 eV, at the zone-boundary point k = (0.5, 0, 0). Spin–orbit coupling, which is left out, may narrow or close this gap. In our tests on 202 insulators with thallium, pooled over methods from PBE and r²SCAN to hybrids and G₀W₀, it took 0.15 eV off the gap in the median, and up to 1.0. Here k is in the reciprocal axes of the conventional cell."]}, "run_times": {"this_calculation": ["The learned potential PET-MAD, first guess at the structure, which DFT may not use (64 atoms): 17 s on 4 vCPUs (Intel Xeon).", "VASP, rev-vdW-DF2 single point, 2 runs (64 atoms, 6 k-points, spin-polarised, light settings): 15 to 16 min each on 32 vCPUs (AMD EPYC).", "The learned potential PET-OMat, finite-difference Hessian to precondition DFT's relaxation, 3 runs (64 atoms): 21 to 28 s each on 4 vCPUs (AMD EPYC), summing to 72 s.", "VASP, rev-vdW-DF2 relaxation, 3 runs (64 atoms): from 72 min (12 k-points, 4 steps) to 2.0 h (6 k-points, 10 steps) on 32 vCPUs, summing to 4.7 h.", "VASP, rev-vdW-DF2 single point with band energies (64 atoms, 12 k-points, bands at 99 k-points): 3.5 h on 32 vCPUs (AMD EPYC).", "Together these used 280 vCPU-hours."]}}